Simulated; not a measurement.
{"formula": "Fe2NiZnN", "space_group": "Cmmm", "property": "magnetic moments under pressure", "method": {"name": "r²SCAN, from cells of slightly less and more volume with the shape and atoms relaxed, at 0 K", "program": "dft", "known_error": "In our tests of r²SCAN on three strongly magnetic metals, the net moment's fall with pressure was within 12% of the measured one in two of them, but three times too small in YFe₂, and in 29 crystals whose d ln m/d ln V was 1 or more, another meta-GGA found no magnetic order in half, and typically differed by a factor of two in the rest."}, "notes": ["The remaining notes are on the crystal's structure and ground state.", "r²SCAN can give a metal moments that are too large, or that the real one lacks, and can choose the wrong order."], "caution": "The crystal's structure or ground state is in some doubt; see the notes after the results.", "structure": {"cell": {"a": 5.179, "b": 5.528, "c": 3.8}, "sites": [["Fe", "4e", 0.25, 0.25, 0], ["Ni", "2c", 0.5, 0, 0.5], ["Zn", "2d", 0, 0, 0.5], ["N", "2b", 0.5, 0, 0]], "relaxed_in": "r²SCAN", "starting_structure": "a calculated one from the Alexandria database"}, "values": {"log_moment_slope_with_log_volume": 0.92, "hydrostatic_bulk_modulus_GPa": 180}, "ground_state": {"method": "r²SCAN", "program": "dft", "energy_above_hull_meV_per_atom": 45, "magnetic_order": "antiferromagnetic"}, "notes_on_the_results": {"notes": ["With 2% less and more volume (steps of 0.02 in ln V), and the shape and atoms relaxed, in the same magnetic order, the pressure changes by +3.77 and −3.44 GPa, which is a bulk modulus of 180 GPa. Each 1% of volume changes a by 0.29%, b by 0.38% and c by 0.32%.", "The integral of the spin density's size, which is 1.15 μB per atom, changes by −1.87% when squeezed and by +1.82% when stretched, so d ln m/d ln V is 0.92.", "The remaining notes are on the crystal's structure and ground state.", "The crystal's relaxation began in space group P4/mmm with 5 atoms in the primitive cell, and didn't keep that symmetry.", "Against the structure on which the magnetic orders were first compared, the lowest one's relaxation strains the crystal by up to 3.8%."]}, "run_times": {"this_property": ["r²SCAN relaxation in a fixed cell, 6 runs (10 atoms, 800 k-points, spin-polarised, 1 step): 16 to 24 s each on 16 vCPUs (AMD EPYC), summing to 1.9 min."]}}